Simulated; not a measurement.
{"material": "In(101) on Si-ended Mo₅Si₃(110) (W₅Si₃ structure)", "family": "metal films on silicides and a germanide", "design": {"metal": "In(101)", "substrate": "Mo5Si3(110):Si"}, "interface": "In(101) on Si-ended Mo₅Si₃(110) (W₅Si₃ structure)", "metal_structure": "body-centred tetragonal", "model": "A clean film on a clean face, at 0 K. It is strained to a common cell with at least six of its atoms to a layer, and never to a smaller one or a multiple of that, even where the two lattices match, so it usually meets the face at many different sites. The work of adhesion is the work to part them, or twice the metal's surface energy if that is less. The contact angle follows from it by the Young–Dupré equation.", "method": "r²SCAN+rVV10 with PAW at 450 eV, in the DFT code. The learned potential PET-MAD searched for the face's reconstruction and the film's placing, and DFT relaxed the lowest that it found, with the ceramic's lower half held and the film's outer layers rigid. There is no dipole correction. Each material's crystal and surface energy, and an insulator's band edges, were calculated once beforehand, and aren't among this design's timed runs.", "check_against_measurements": {"summary": "No measurement of wetting was found for these crystals, so the values are unchecked. On insulating oxides and halides, the same method's changes were 0.73 J/m² off, against 0.84 for predicting none.", "properties": {}}, "known_limit": "The work to part is the strained film's, while the metal's surface energy is the unstrained one. The contact angle, the cap on the work of adhesion and any interface energy therefore mix the two, and may be biased where the strain changes the film's area by over 5%, as it does in this cell. The size of that bias wasn't calculated.", "warnings": ["This face's ending names its highest atoms, or an ionic crystal's highest cation, which needn't make up its whole outer plane."], "work_of_adhesion_J_per_m2": 1.03, "work_to_part_J_per_m2": 1.6, "work_to_part_before_sides_relax_J_per_m2": 1.8, "work_to_part_by_PET_MAD_J_per_m2": 1.18, "given_back_as_sides_relax_J_per_m2": {"film": 0.15, "ceramic": 0.04}, "contact_angle_degrees": 0, "metal_surface_energy_J_per_m2": 0.52, "ceramic_surface_energy_mean_of_both_faces_J_per_m2": 2.82, "first_layer_above_highest_ceramic_atom_angstrom": 2.04, "first_layer_to_nearest_ceramic_atom": {"In–Mo": {"least_angstrom": 2.83, "mean_angstrom": 3.53, "film_atoms": 15, "film_atoms_near_the_least": 4, "near_means_within_angstrom": 0.35}, "In–Si": {"least_angstrom": 2.73, "mean_angstrom": 2.88, "film_atoms": 15, "film_atoms_near_the_least": 13, "near_means_within_angstrom": 0.35}}, "in_the_top_angstrom_of_a_cell_of_the_bare_face": "3 Si", "area_angstrom2": 133.0, "film_principal_strains": [-0.0119, -0.0556], "angle_as_laid_between_film_shortest_in_plane_bond_and_face_shortest_repeat_degrees": 59.1, "k_mesh": [3, 2, 1], "crystals": ["Mo₅Si₃ is indexed in I4/mcm, with a = 9.626 Å, c = 4.884 Å, as DFT relaxed it. It started from the Crystallography Open Database's entry 1537674, which PET-MAD relaxed first."], "structure_relaxed_by_PET_MAD": {"cell_angstrom": [[3.298, 9.194, 0.0], [-14.463, 0.0, 0.0], [0.0, 0.0, 34.573]], "elements": ["Mo", "Mo", "Mo", "Mo", "Mo", "Mo", "Mo", "Mo", "Si", "Si", "Si", "Si", "Mo", "Mo", "Mo", "Mo", "Mo", "Mo", "Mo", "Mo", "Mo", "Mo", "Mo", "Mo", "Mo", "Mo", "Mo", "Mo", "Si", "Si", "Si", "Si", "Si", "Si", "Si", "Si", "Mo", "Mo", "Mo", "Mo", "Mo", "Mo", "Mo", "Mo", "Si", "Si", "Si", "Si", "Mo", "Mo", "Mo", "Mo", "Mo", "Mo", "Mo", "Mo", "Si", "Si", "Si", "Si", "Si", "Si", "Si", "Si", "Mo", "Mo", "Mo", "Mo", "Mo", "Mo", "Mo", "Mo", "Si", "Si", "Si", "Si", "Mo", "Mo", "Mo", "Mo", "Mo", "Mo", "Mo", "Mo", "Mo", "Mo", "Mo", "Mo", "Mo", "Mo", "Mo", "Mo", "Si", "Si", "Si", "Si", "Si", "Si", "Si", "Si", "Mo", "Mo", "Mo", "Mo", "Mo", "Mo", "Mo", "Mo", "Si", "Si", "Si", "Si", "Mo", "Mo", "Mo", "Mo", "Mo", "Mo", "Mo", "Mo", "Si", "Si", "Si", "Si", "Si", "Si", "Si", "Si", "In", "In", "In", "In", "In", "In", "In", "In", "In", "In", "In", "In", "In", "In", "In", "In", "In", "In", "In", "In", "In", "In", "In", "In", "In", "In", "In", "In", "In", "In", "In", "In", "In", "In", "In", "In", "In", "In", "In", "In", "In", "In", "In", "In", "In", "In", "In", "In", "In", "In", "In", "In", "In", "In", "In", "In", "In", "In", "In", "In"], "positions_angstrom": [[-1.212, 3.029, 5.73], [-8.443, 3.029, 5.73], [0.437, 7.626, 5.73], [-6.794, 7.626, 5.73], [-3.547, 3.866, 5.73], [-10.778, 3.866, 5.73], [-1.898, 8.463, 5.73], [-9.129, 8.463, 5.73], [-3.203, 1.149, 5.5], [-10.435, 1.149, 5.5], [-1.554, 5.746, 5.5], [-8.786, 5.746, 5.5], [-5.452, 1.956, 6.611], [-12.684, 1.956, 6.611], [-3.803, 6.553, 6.611], [-11.035, 6.553, 6.611], [-0.955, 0.342, 6.611], [-8.186, 0.342, 6.611], [0.694, 4.938, 6.611], [-6.537, 4.938, 6.611], [-2.796, 2.285, 7.953], [-10.027, 2.285, 7.953], [-1.147, 6.882, 7.953], [-8.378, 6.882, 7.953], [-3.611, 0.013, 7.953], [-10.842, 0.013, 7.953], [-1.962, 4.61, 7.953], [-9.193, 4.61, 7.953], [-0.226, 2.675, 7.956], [-7.457, 2.675, 7.956], [1.423, 7.272, 7.956], [-5.808, 7.272, 7.956], [-4.532, 4.22, 7.956], [-11.764, 4.22, 7.956], [-2.883, 8.817, 7.956], [-10.115, 8.817, 7.956], [-0.942, 0.338, 9.276], [-8.173, 0.338, 9.276], [0.707, 4.935, 9.276], [-6.524, 4.935, 9.276], [-5.465, 1.96, 9.277], [-12.696, 1.96, 9.277], [-3.816, 6.557, 9.277], [-11.048, 6.557, 9.277], [-3.203, 1.149, 10.231], [-10.435, 1.149, 10.231], [-1.554, 5.746, 10.231], [-8.786, 5.746, 10.231], [-3.667, 3.909, 10.335], [-10.898, 3.909, 10.335], [-2.018, 8.506, 10.335], [-9.249, 8.506, 10.335], [-1.091, 2.986, 10.335], [-8.322, 2.986, 10.335], [0.558, 7.582, 10.335], [-6.673, 7.582, 10.335], [0.412, 1.149, 11.35], [-6.819, 1.149, 11.35], [2.061, 5.746, 11.35], [-5.17, 5.746, 11.35], [1.237, 3.448, 11.35], [-5.995, 3.448, 11.35], [2.886, 8.044, 11.35], [-4.346, 8.044, 11.35], [-1.926, 0.69, 12.367], [-9.155, 0.687, 12.369], [-0.275, 5.286, 12.354], [-7.505, 5.287, 12.369], [-4.48, 1.605, 12.368], [-11.712, 1.604, 12.36], [-2.836, 6.203, 12.358], [-10.062, 6.203, 12.36], [-2.389, 3.427, 12.457], [-9.606, 3.441, 12.455], [-0.729, 8.056, 12.455], [-7.964, 8.041, 12.462], [-4.642, 4.256, 13.409], [-11.861, 4.253, 13.405], [-2.992, 8.855, 13.41], [-10.223, 8.854, 13.402], [-0.12, 2.633, 13.4], [-7.344, 2.633, 13.407], [1.53, 7.234, 13.4], [-5.708, 7.234, 13.412], [-0.318, 9.184, 14.788], [-7.55, 9.187, 14.775], [-1.969, 4.591, 14.733], [-9.195, 4.589, 14.757], [-2.79, 2.301, 14.793], [-10.018, 2.297, 14.76], [-1.145, 6.895, 14.734], [-8.374, 6.897, 14.778], [-1.049, 0.373, 14.781], [-8.274, 0.364, 14.793], [0.608, 4.968, 14.746], [-6.621, 4.974, 14.791], [-5.355, 1.918, 14.789], [-12.592, 1.923, 14.767], [-3.73, 6.523, 14.763], [-10.946, 6.514, 14.768], [-0.139, 2.634, 16.122], [-7.365, 2.639, 16.133], [1.514, 7.246, 16.123], [-5.741, 7.245, 16.17], [-4.606, 4.249, 16.148], [-11.865, 4.255, 16.126], [-2.957, 8.834, 16.15], [-10.199, 8.844, 16.114], [-2.357, 3.491, 17.095], [-9.569, 3.434, 17.064], [-0.741, 7.987, 17.097], [-7.973, 8.05, 17.119], [-4.464, 1.59, 17.177], [-11.698, 1.646, 17.149], [-2.829, 6.198, 17.106], [-10.079, 6.164, 17.152], [-1.937, 0.689, 17.18], [-9.165, 0.69, 17.183], [-0.291, 5.289, 17.094], [-7.516, 5.284, 17.182], [-13.3, 3.456, 18.2], [-5.985, 3.446, 18.144], [-11.532, 8.027, 18.162], [-4.338, 8.035, 18.208], [0.462, 1.131, 18.158], [-6.819, 1.143, 18.146], [1.995, 5.786, 18.196], [-5.16, 5.744, 18.212], [-0.777, 14.07, 20.745], [0.914, 11.691, 19.72], [-4.106, 13.54, 20.424], [-2.004, 11.152, 20.591], [-0.123, 8.916, 19.712], [-7.46, 13.071, 19.526], [-5.171, 10.627, 20.445], [-2.985, 8.144, 20.759], [1.88, 15.036, 19.677], [-10.921, 12.673, 20.825], [-7.896, 9.67, 19.66], [-6.05, 7.386, 20.737], [-11.534, 9.393, 20.692], [-5.66, 15.975, 19.665], [-9.775, 15.709, 20.81], [1.037, 11.937, 23.442], [-11.317, 9.32, 23.688], [-2.214, 11.4, 23.614], [-0.037, 8.886, 23.292], [-12.43, 6.254, 23.694], [-5.447, 10.71, 23.592], [-3.334, 8.326, 23.701], [-1.186, 5.8, 23.418], [-10.205, 12.373, 23.693], [-8.452, 10.055, 22.538], [-6.716, 7.719, 23.694], [-1.182, 14.511, 23.667], [-9.591, 6.899, 22.553], [-4.369, 13.782, 23.577], [-7.323, 13.053, 22.57], [0.493, 14.215, 26.374], [-11.957, 11.764, 26.374], [-2.62, 13.602, 26.374], [-0.606, 11.151, 26.374], [-13.056, 8.699, 26.374], [-5.732, 12.989, 26.374], [-3.719, 10.538, 26.374], [-1.706, 8.086, 26.374], [-10.858, 14.828, 26.374], [-8.844, 12.376, 26.374], [-6.831, 9.925, 26.374], [-4.818, 7.473, 26.374], [-9.944, 9.312, 26.374], [-7.931, 6.86, 26.374], [-11.043, 6.247, 26.374], [-0.881, 12.811, 29.073], [1.132, 10.359, 29.073], [-3.994, 12.198, 29.073], [-1.981, 9.746, 29.073], [0.032, 7.295, 29.073], [-7.106, 11.585, 29.073], [-5.093, 9.133, 29.073], [-3.08, 6.682, 29.073], [2.231, 13.424, 29.073], [-10.219, 10.972, 29.073], [-8.206, 8.52, 29.073], [-2.894, 15.262, 29.073], [-11.318, 7.908, 29.073], [-6.007, 14.65, 29.073], [-9.119, 14.036, 29.073]]}, "structure_relaxed_by_DFT": {"cell_angstrom": [[3.298, 9.194, 0.0], [-14.463, 0.0, 0.0], [0.0, 0.0, 34.573]], "elements": ["Mo", "Mo", "Mo", "Mo", "Mo", "Mo", "Mo", "Mo", "Si", "Si", "Si", "Si", "Mo", "Mo", "Mo", "Mo", "Mo", "Mo", "Mo", "Mo", "Mo", "Mo", "Mo", "Mo", "Mo", "Mo", "Mo", "Mo", "Si", "Si", "Si", "Si", "Si", "Si", "Si", "Si", "Mo", "Mo", "Mo", "Mo", "Mo", "Mo", "Mo", "Mo", "Si", "Si", "Si", "Si", "Mo", "Mo", "Mo", "Mo", "Mo", "Mo", "Mo", "Mo", "Si", "Si", "Si", "Si", "Si", "Si", "Si", "Si", "Mo", "Mo", "Mo", "Mo", "Mo", "Mo", "Mo", "Mo", "Si", "Si", "Si", "Si", "Mo", "Mo", "Mo", "Mo", "Mo", "Mo", "Mo", "Mo", "Mo", "Mo", "Mo", "Mo", "Mo", "Mo", "Mo", "Mo", "Si", "Si", "Si", "Si", "Si", "Si", "Si", "Si", "Mo", "Mo", "Mo", "Mo", "Mo", "Mo", "Mo", "Mo", "Si", "Si", "Si", "Si", "Mo", "Mo", "Mo", "Mo", "Mo", "Mo", "Mo", "Mo", "Si", "Si", "Si", "Si", "Si", "Si", "Si", "Si", "In", "In", "In", "In", "In", "In", "In", "In", "In", "In", "In", "In", "In", "In", "In", "In", "In", "In", "In", "In", "In", "In", "In", "In", "In", "In", "In", "In", "In", "In", "In", "In", "In", "In", "In", "In", "In", "In", "In", "In", "In", "In", "In", "In", "In", "In", "In", "In", "In", "In", "In", "In", "In", "In", "In", "In", "In", "In", "In", "In"], "positions_angstrom": [[-1.212, 3.029, 5.73], [-8.443, 3.029, 5.73], [0.437, 7.626, 5.73], [-6.794, 7.626, 5.73], [-3.547, 3.866, 5.73], [-10.778, 3.866, 5.73], [-1.898, 8.463, 5.73], [-9.129, 8.463, 5.73], [-3.203, 1.149, 5.5], [-10.435, 1.149, 5.5], [-1.554, 5.746, 5.5], [-8.786, 5.746, 5.5], [-5.452, 1.956, 6.611], [-12.684, 1.956, 6.611], [-3.803, 6.553, 6.611], [-11.035, 6.553, 6.611], [-0.955, 0.342, 6.611], [-8.186, 0.342, 6.611], [0.694, 4.938, 6.611], [-6.537, 4.938, 6.611], [-2.796, 2.285, 7.953], [-10.027, 2.285, 7.953], [-1.147, 6.882, 7.953], [-8.378, 6.882, 7.953], [-3.611, 0.013, 7.953], [-10.842, 0.013, 7.953], [-1.962, 4.61, 7.953], [-9.193, 4.61, 7.953], [-0.226, 2.675, 7.956], [-7.457, 2.675, 7.956], [1.423, 7.272, 7.956], [-5.808, 7.272, 7.956], [-4.532, 4.22, 7.956], [-11.764, 4.22, 7.956], [-2.883, 8.817, 7.956], [-10.115, 8.817, 7.956], [-0.942, 0.338, 9.276], [-8.173, 0.338, 9.276], [0.707, 4.935, 9.276], [-6.524, 4.935, 9.276], [-5.465, 1.96, 9.277], [-12.696, 1.96, 9.277], [-3.816, 6.557, 9.277], [-11.048, 6.557, 9.277], [-3.203, 1.149, 10.231], [-10.435, 1.149, 10.231], [-1.554, 5.746, 10.231], [-8.786, 5.746, 10.231], [-3.667, 3.909, 10.335], [-10.898, 3.909, 10.335], [-2.018, 8.506, 10.335], [-9.249, 8.506, 10.335], [-1.091, 2.986, 10.335], [-8.322, 2.986, 10.335], [0.558, 7.582, 10.335], [-6.673, 7.582, 10.335], [0.412, 1.149, 11.35], [-6.819, 1.149, 11.35], [2.061, 5.746, 11.35], [-5.17, 5.746, 11.35], [1.237, 3.448, 11.35], [-5.995, 3.448, 11.35], [2.886, 8.044, 11.35], [-4.346, 8.044, 11.35], [-1.922, 0.688, 12.353], [-9.149, 0.689, 12.353], [-0.272, 5.285, 12.338], [-7.501, 5.282, 12.352], [-4.486, 1.61, 12.357], [-11.719, 1.609, 12.347], [-2.838, 6.207, 12.346], [-10.069, 6.208, 12.346], [-2.387, 3.433, 12.476], [-9.606, 3.446, 12.472], [-0.728, 8.058, 12.474], [-7.96, 8.044, 12.475], [-4.652, 4.263, 13.402], [-11.877, 4.26, 13.393], [-3.003, 8.858, 13.402], [-10.23, 8.858, 13.39], [-0.111, 2.633, 13.392], [-7.333, 2.631, 13.401], [1.537, 7.232, 13.392], [-5.697, 7.232, 13.403], [-0.321, 9.187, 14.771], [-7.556, 9.189, 14.756], [-1.97, 4.592, 14.735], [-9.196, 4.588, 14.748], [-2.788, 2.306, 14.779], [-10.014, 2.303, 14.748], [-1.139, 6.901, 14.734], [-8.373, 6.902, 14.754], [-1.062, 0.38, 14.752], [-8.296, 0.368, 14.769], [0.586, 4.974, 14.724], [-6.64, 4.986, 14.769], [-5.339, 1.918, 14.772], [-12.574, 1.926, 14.748], [-3.708, 6.521, 14.745], [-10.929, 6.509, 14.747], [-0.143, 2.634, 16.093], [-7.371, 2.643, 16.102], [1.515, 7.25, 16.091], [-5.734, 7.245, 16.131], [-4.603, 4.253, 16.108], [-11.859, 4.252, 16.075], [-2.958, 8.838, 16.109], [-10.199, 8.846, 16.084], [-2.356, 3.485, 17.099], [-9.585, 3.44, 17.069], [-0.732, 8.006, 17.096], [-7.968, 8.045, 17.097], [-4.459, 1.591, 17.177], [-11.703, 1.624, 17.126], [-2.804, 6.195, 17.095], [-10.06, 6.187, 17.126], [-1.936, 0.686, 17.141], [-9.169, 0.692, 17.161], [-0.287, 5.292, 17.081], [-7.517, 5.292, 17.159], [-13.265, 3.45, 18.154], [-5.989, 3.454, 18.097], [-11.542, 8.025, 18.138], [-4.327, 8.032, 18.165], [0.457, 1.132, 18.134], [-6.826, 1.135, 18.111], [2.027, 5.767, 18.143], [-5.146, 5.745, 18.169], [-0.738, 14.141, 20.636], [0.836, 11.708, 19.685], [-4.134, 13.572, 20.331], [-2.045, 11.207, 20.508], [-0.185, 8.936, 19.708], [-7.443, 13.073, 19.566], [-5.214, 10.681, 20.35], [-3.063, 8.215, 20.682], [1.959, 15.162, 19.714], [-10.932, 12.694, 20.713], [-7.885, 9.634, 19.64], [-6.044, 7.361, 20.633], [-11.649, 9.467, 20.582], [-5.677, 16.021, 19.666], [-9.624, 15.752, 20.708], [0.96, 11.896, 23.341], [-11.384, 9.306, 23.566], [-2.262, 11.395, 23.501], [-0.141, 8.88, 23.288], [-12.545, 6.251, 23.612], [-5.454, 10.697, 23.465], [-3.341, 8.312, 23.594], [-1.26, 5.766, 23.13], [-10.293, 12.348, 23.578], [-8.5, 10.039, 22.509], [-6.676, 7.717, 23.568], [-1.177, 14.481, 23.556], [-9.659, 6.863, 22.558], [-4.352, 13.809, 23.451], [-7.364, 13.041, 22.676], [0.519, 14.203, 26.225], [-11.93, 11.752, 26.225], [-2.593, 13.59, 26.225], [-0.58, 11.139, 26.225], [-13.03, 8.687, 26.225], [-5.706, 12.977, 26.225], [-3.692, 10.526, 26.225], [-1.679, 8.074, 26.225], [-10.831, 14.816, 26.225], [-8.818, 12.364, 26.225], [-6.805, 9.913, 26.225], [-4.792, 7.461, 26.225], [-9.917, 9.3, 26.225], [-7.904, 6.848, 26.225], [-11.017, 6.235, 26.225], [-0.855, 12.799, 28.924], [1.158, 10.347, 28.924], [-3.968, 12.186, 28.924], [-1.954, 9.734, 28.924], [0.059, 7.282, 28.924], [-7.08, 11.573, 28.924], [-5.067, 9.121, 28.924], [-3.054, 6.67, 28.924], [2.257, 13.412, 28.924], [-10.192, 10.96, 28.924], [-8.179, 8.508, 28.924], [-2.868, 15.25, 28.924], [-11.292, 7.895, 28.924], [-5.981, 14.637, 28.924], [-9.093, 14.024, 28.924]]}, "work_of_adhesion_is_capped": "The calculated work to part is larger than the metal's own work of cohesion, so the work of adhesion is the latter. The work to part is the interface's, and a margin of under about 0.1 J/m² doesn't settle which would break first.", "notes_on_the_results": {"warnings": ["In every placing that PET-MAD tried, some atom left its layer, so this interface is not abrupt."]}, "run_times": ["search of a film's placings with PET-MAD (188 atoms): 235 s on 16 vCPUs (AMD EPYC).", "r²SCAN+rVV10 relaxation of a slab (188 atoms): 572 s on 60 vCPUs (AMD EPYC).", "r²SCAN+rVV10 relaxation of a slab, 4 runs (60 to 128 atoms): 39 to 584 s each on 16 vCPUs (AMD EPYC, Intel Xeon)."]}